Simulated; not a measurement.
{"formula": "LiSb3O8", "space_group": "P2_1/c", "property": "quasiparticle band gap", "method": {"name": "G₀W₀ from r²SCAN, without phonons or spin–orbit coupling, but for the values that name the coupling", "program": "dft", "known_error": "In our tests on 25 oxides such as SnO₂, CaO and LaAlO₃, G₀W₀ from r²SCAN missed 12 measured band gaps by 0.4 eV on average, either way, and lay 0.3 above 13 edges of absorption."}, "notes": ["For the gap with spin–orbit coupling, each band edge is moved as the coupling moves it in r²SCAN.", "Excitons absorb light below this gap: by some tens of meV in a covalent semiconductor, by up to several tenths of an eV in an oxide, and by 1 to 4 eV where molecular ions or separate groups, such as NO₂⁻ or VO₄³⁻, hold them.", "The DFT code gives the quasiparticle levels, and our own scripts extrapolate them in plane waves and k-points and interpolate them onto a denser mesh of k-points."], "structure": {"cell": {"a": 5.624, "b": 4.721, "c": 10.3, "beta": 96.45}, "sites": [["Li", "2a", 0, 0, 0], ["Sb", "2d", 0.5, 0, 0.5], ["Sb", "4e", 0.2367, 0.0211, 0.7513], ["O", "4e", 0.0139, 0.1903, 0.1764], ["O", "4e", 0.2352, 0.6687, 0.0815], ["O", "4e", 0.2825, 0.2063, 0.9205], ["O", "4e", 0.4785, 0.7176, 0.8259]], "relaxed_in": "r²SCAN", "starting_structure": "a measured one from the Crystallography Open Database"}, "values": {"band_gap_eV": 3.64, "gap_type": "direct", "valence_top_at": "Γ", "conduction_bottom_at": "Γ", "least_direct_gap_eV": 3.64, "numerical_error_eV": 0.07, "quasiparticle_weight_at_valence_top": 0.77, "quasiparticle_weight_at_conduction_bottom": 0.82, "gap_between_the_same_states_in_r²SCAN_eV": 1.97, "gap_between_the_same_states_with_bare_exchange_eV": 11.3, "band_gap_with_spin_orbit_eV": 3.65, "least_direct_gap_with_spin_orbit_eV": 3.65}, "ground_state": {"method": "r²SCAN", "program": "dft", "energy_above_hull_meV_per_atom": 0, "band_gap_eV": 1.97, "band_gap_with_spin_orbit_eV": 1.97, "magnetic_order": "none"}, "notes_on_the_results": {"notes": ["On 18 k-points, with the screening and the empty bands cut off at 100 eV, G₀W₀'s gap is an unconverged 3.38 eV. Extrapolating the mesh, from 8 and 18 points, changes that by 0.00 eV. Extrapolating the basis, by runs with harder PAW files and cutoffs of up to 260 eV on a coarser mesh, and by a remainder that is fitted to higher cutoffs in small cells, changes it by +0.26 eV. The numerical error is about ±0.07 eV, mostly from the basis.", "Spin–orbit coupling changes r²SCAN's gap by under 0.02 eV."]}, "run_times": {"this_property": ["G₀W₀@r²SCAN quasiparticle energies with their ground state, 3 runs (24 atoms): from 31 s (4 k-points, 713 bands, 100 eV screening cutoff) to 57 s (4 k-points, 778 bands, 105 eV screening cutoff) on 4 vCPUs (Intel Xeon), summing to 2.2 min.", "G₀W₀@r²SCAN quasiparticle energies with their ground state, 3 runs (24 atoms): from 23 s (18 k-points, 713 bands, 100 eV screening cutoff) to 2.6 min (4 k-points, 2,701 bands, 260 eV screening cutoff) on 16 vCPUs (Intel Xeon), summing to 3.4 min.", "r²SCAN single point with band energies (24 atoms, 36 k-points, bands at 8 k-points): 17 s on 4 vCPUs (Intel Xeon).", "r²SCAN+SOC single point with band energies (24 atoms, 36 k-points, with a search for the band edges over many further k-points): 27 s on 16 vCPUs (Intel Xeon).", "Together these used 71 vCPU-minutes."]}}